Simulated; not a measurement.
{"material": "amorphous SiO₂/largely crystalline HfO₂ with an oxide layer of 75% W and 25% Na", "family": "dipole layers between amorphous silica and largely crystalline hafnia", "design": {"dopant": "W", "codopant": "Na", "share": 25}, "added_cations_1e14_per_cm2": {"Na": 1.81, "W": 5.44}, "method": "Learned potentials made this structure. NEP89 quenched the two films, and PET-MAD relaxed them, and then, with every mass set to 25 u, melted the middle of the stack at 5000 K, held it at 3200 K for 4.5 ps, cooled it to 1400 K in 9 ps and then to 100 K, and relaxed it. r²SCAN at 500 eV (PAW, Γ point, dipole correction) then relaxed it for up to 12 steps, towards 0.12 eV/Å. Atoms tagged 0 stayed where the potentials put them, and those tagged 2 moved as one body. The undoped stacks' and crystalline oxides' values were calculated beforehand in the DFT code, with the same PAW files. A threshold shift is the vacuum step of a blank, which is the same stack with a layer of HfO₂, less this stack's.", "check_against_measurements": "This method missed its check: for six elements, differences between mean shifts were 0.32 V off, where 0.25 was allowed and predicting no change gives 0.44. That supports a large change's direction, and not its size. The other quantities are unchecked. No measured shift was compared for Na. No measured shift was compared for W.", "limits": "There is no silicon channel, gate metal or fixed charge, and the layer was put at the interface by hand. The potentials have no explicit long-range electrostatics. PET-MAD's energies favour large dipoles more than r²SCAN's do, so it probably exaggerates differences between layers. The slab's free faces can set its gap. The melt's height is fixed by an assumed volume for each oxide, which the added thickness mostly repeats.", "note": "This is one small glass. Its step scatters from glass to glass by 0.6 to 1.2 V, depending on the layer, so only the mean of many is a prediction. A state's shares are as the DFT code divides it among the atoms, and another division would give other shares.", "zero_of_the_shifts": "The blank only adds HfO₂ to HfO₂, which should shift nothing, yet its vacuum step lies 0.26 ± 0.05 V from that of the stack with no layer, for an unknown cause. So the zero of these shifts is unsure by about that much, and those from the blank were mostly more negative than the measured ones.", "threshold_shift_of_all_cells_V": {"mean": -0.614, "standard_error": 0.08, "cells": 126, "mean_from_the_stack_with_no_layer": -0.355}, "r2SCAN": {"vacuum_step_hafnia_less_silica_eV": -1.421, "slab_gap_eV": 2.036, "highest_filled_state_shares": {"O": 0.94, "Si": 0.05, "Hf": 0.0, "Na": 0.02, "W": 0.0}, "lowest_empty_state_shares": {"O": 0.39, "Si": 0.01, "Hf": 0.01, "Na": 0.0, "W": 0.58}, "threshold_shift_V": -0.197, "largest_force_left_eV_per_angstrom": 0.098, "dopants": {"Na": {"effective_coordination_number": 4.39, "oxygen_bond_angstrom": 2.349, "share_of_its_oxygens_on_Si": 0.25, "share_of_its_oxygens_on_Hf": 0.12}, "W": {"effective_coordination_number": 4.22, "oxygen_bond_angstrom": 1.81, "share_of_its_oxygens_on_Si": 0.21, "share_of_its_oxygens_on_Hf": 0.38}}, "Si_O_Si_bridges": 45, "oxygens_on_one_Si": 6, "O_O_bonds": 0}, "structure_from_the_learned_potentials": {"cell_angstrom": [10.5, 10.5, 31.0], "elements": "O O O O O O Si Si O Si Si O Si Si O O O Si O O O O O Si O Si O O O O O O Si O O Si Si Si O Si O O O O Si O O O Si O O Si Si Si O Si O O O Si O Si O O O Si O O O Si O O O Hf O Hf O O Hf O O O O O Hf Hf O O O O O O Hf O Hf O O O O Hf O O O O O O Hf Hf Hf Hf O O Hf O O O Hf Hf O O O Hf O O O Hf Hf Hf O Hf O O O Hf Hf O O Hf O O O O O Hf O O Na O W O O W W O O W O O O W O O Na W O O O O O O O", "tags": "010010110101110000001111100001100101110110010101000011100010001111111111211221122212122212112112111122211112121122222122212122222121121112112111111111111111111111111111111", "positions_angstrom": [[6.141, 8.973, 7.793], [2.48, 4.266, 17.694], [9.391, 1.949, 9.553], [10.166, 5.298, 6.747], [0.387, 7.917, 10.526], [6.963, 2.756, 8.906], [8.339, 3.211, 9.67], [1.991, 7.866, 12.969], [1.742, 6.793, 5.975], [4.224, 8.705, 10.982], [8.683, 5.002, 7.353], [9.225, 10.256, 11.613], [9.43, 3.251, 15.168], [3.734, 0.712, 14.467], [5.403, 3.307, 6.948], [3.148, 7.397, 8.152], [1.824, 9.548, 8.476], [3.17, 6.574, 6.747], [3.683, 3.306, 8.926], [4.172, 9.455, 9.542], [5.464, 9.405, 11.811], [7.997, 5.467, 13.083], [8.576, 7.796, 11.971], [3.4, 3.599, 10.479], [4.463, 7.14, 10.656], [0.199, 6.823, 6.498], [8.494, 9.266, 7.069], [4.538, 7.1, 6.019], [6.724, 8.22, 5.498], [3.3, 2.236, 11.349], [2.041, 3.679, 13.113], [7.877, 6.436, 7.132], [0.592, 8.653, 9.063], [1.999, 4.401, 10.612], [10.077, 9.801, 9.547], [9.048, 0.372, 10.066], [9.93, 8.686, 11.717], [5.788, 9.085, 13.375], [7.638, 0.006, 9.307], [7.386, 6.77, 12.322], [2.702, 7.796, 14.363], [3.407, 5.007, 6.999], [8.854, 4.558, 8.927], [1.898, 6.294, 12.454], [5.357, 8.448, 6.436], [9.749, 1.798, 15.729], [4.016, 9.436, 6.778], [4.289, 2.156, 13.86], [8.147, 7.855, 6.287], [7.968, 3.675, 6.668], [6.979, 1.038, 6.96], [7.304, 10.127, 7.781], [2.925, 2.318, 12.93], [5.301, 5.807, 10.39], [8.089, 3.529, 11.23], [4.506, 4.257, 7.914], [0.11, 7.644, 7.899], [5.345, 5.358, 8.828], [6.176, 7.454, 13.235], [3.329, 9.028, 8.227], [9.567, 7.525, 5.519], [6.842, 2.643, 7.296], [10.316, 4.76, 11.995], [3.78, 2.118, 18.571], [2.869, 8.738, 11.848], [8.868, 4.244, 12.457], [4.585, 4.537, 11.124], [4.598, 9.88, 14.17], [6.774, 6.148, 10.948], [1.422, 4.829, 12.072], [0.476, 8.546, 12.943], [2.331, 0.909, 13.571], [10.285, 3.543, 25.5], [3.315, 9.212, 20.166], [1.465, 5.393, 19.874], [10.284, 10.233, 23.975], [5.034, 9.115, 23.687], [8.534, 5.343, 19.921], [4.993, 6.429, 21.361], [5.033, 6.393, 23.488], [5.034, 3.863, 23.678], [6.782, 3.544, 25.498], [10.421, 0.014, 21.671], [8.534, 9.118, 23.682], [5.016, 1.272, 21.44], [6.784, 4.982, 23.968], [10.286, 6.349, 25.44], [10.282, 1.1, 25.452], [6.329, 3.184, 18.21], [1.533, 9.113, 23.683], [3.438, 2.529, 21.252], [3.207, 5.215, 21.778], [1.533, 7.641, 25.072], [3.224, 10.483, 21.85], [3.044, 4.056, 19.853], [8.535, 3.868, 23.686], [5.085, 10.401, 19.98], [10.251, 2.516, 21.732], [10.278, 5.279, 21.87], [6.861, 9.27, 20.083], [5.041, 1.142, 23.491], [8.534, 6.395, 23.485], [3.281, 8.789, 25.502], [6.824, 0.019, 21.86], [3.388, 7.733, 21.578], [6.154, 1.664, 15.852], [6.921, 4.111, 19.922], [1.534, 2.394, 25.076], [8.487, 6.692, 21.385], [5.033, 7.642, 25.075], [3.796, 6.686, 17.271], [0.512, 9.771, 15.487], [10.286, 4.98, 23.969], [3.284, 6.346, 25.444], [1.538, 6.39, 23.486], [10.282, 8.79, 25.499], [3.284, 10.227, 23.974], [10.183, 9.189, 20.114], [6.783, 6.35, 25.443], [6.784, 8.791, 25.501], [8.535, 1.148, 23.491], [1.542, 1.465, 21.363], [1.536, 3.861, 23.682], [10.144, 4.177, 18.141], [3.285, 3.54, 25.499], [3.285, 4.979, 23.969], [8.533, 7.645, 25.07], [5.035, 2.396, 25.073], [3.286, 1.098, 25.443], [8.486, 1.444, 21.339], [1.53, 1.141, 23.494], [6.764, 5.242, 21.804], [6.659, 7.768, 21.462], [6.784, 10.233, 23.976], [10.217, 4.013, 20.272], [8.358, 10.412, 16.663], [8.586, 2.837, 19.87], [8.534, 2.395, 25.077], [10.244, 7.768, 21.637], [0.25, 4.204, 15.438], [6.788, 1.101, 25.451], [6.553, 2.533, 21.212], [2.011, 0.349, 19.644], [1.528, 6.713, 21.391], [6.618, 8.926, 17.935], [5.738, 7.899, 15.959], [2.095, 8.189, 16.403], [4.942, 4.915, 19.926], [2.838, 0.827, 17.859], [6.44, 5.937, 17.972], [4.95, 7.791, 19.55], [6.407, 3.274, 16.408], [5.364, 7.27, 17.734], [8.473, 0.052, 19.902], [7.074, 9.548, 14.303], [7.355, 8.969, 16.08], [8.545, 8.055, 19.813], [1.367, 2.855, 19.886], [10.458, 9.674, 18.117], [0.889, 4.824, 17.093], [9.089, 3.138, 13.608], [5.198, 4.314, 15.723], [4.245, 6.208, 14.77], [10.244, 0.223, 16.661], [8.517, 7.751, 15.987], [8.116, 3.864, 15.911], [3.402, 0.805, 16.064], [1.527, 8.248, 19.937], [0.781, 6.537, 17.088], [1.154, 1.376, 17.347], [3.391, 9.592, 18.019]]}, "structure_after_r2SCAN": {"cell_angstrom": [10.5, 10.5, 31.0], "elements": "O O O O O O Si Si O Si Si O Si Si O O O Si O O O O O Si O Si O O O O O O Si O O Si Si Si O Si O O O O Si O O O Si O O Si Si Si O Si O O O Si O Si O O O Si O O O Si O O O Hf O Hf O O Hf O O O O O Hf Hf O O O O O O Hf O Hf O O O O Hf O O O O O O Hf Hf Hf Hf O O Hf O O O Hf Hf O O O Hf O O O Hf Hf Hf O Hf O O O Hf Hf O O Hf O O O O O Hf O O Na O W O O W W O O W O O O W O O Na W O O O O O O O", "tags": "010010110101110000001111100001100101110110010101000011100010001111111111211221122212122212112112111122211112121122222122212122222121121112112111111111111111111111111111111", "positions_angstrom": [[6.141, 8.973, 7.793], [2.483, 4.239, 17.815], [9.391, 1.949, 9.553], [10.166, 5.298, 6.747], [0.398, 7.922, 10.526], [6.963, 2.756, 8.906], [8.341, 3.213, 9.675], [1.999, 7.912, 12.97], [1.742, 6.793, 5.975], [4.231, 8.712, 10.985], [8.683, 5.002, 7.353], [9.235, 10.281, 11.611], [9.499, 3.296, 15.198], [3.759, 0.769, 14.501], [5.403, 3.307, 6.948], [3.148, 7.397, 8.152], [1.824, 9.548, 8.476], [3.17, 6.574, 6.747], [3.683, 3.306, 8.926], [4.172, 9.455, 9.542], [5.47, 9.414, 11.816], [8.016, 5.494, 13.071], [8.583, 7.821, 11.949], [3.413, 3.61, 10.485], [4.462, 7.141, 10.667], [0.199, 6.823, 6.498], [8.494, 9.266, 7.069], [4.538, 7.1, 6.019], [6.724, 8.22, 5.498], [3.285, 2.256, 11.369], [2.021, 3.71, 13.111], [7.877, 6.436, 7.132], [0.592, 8.653, 9.063], [2.036, 4.454, 10.615], [10.077, 9.801, 9.547], [9.05, 0.377, 10.064], [9.938, 8.709, 11.705], [5.811, 9.119, 13.383], [7.638, 0.006, 9.307], [7.398, 6.796, 12.312], [2.72, 7.877, 14.361], [3.407, 5.007, 6.999], [8.854, 4.558, 8.927], [1.912, 6.328, 12.484], [5.357, 8.448, 6.436], [9.774, 1.82, 15.746], [4.016, 9.436, 6.778], [4.286, 2.217, 13.876], [8.147, 7.855, 6.287], [7.968, 3.675, 6.668], [6.979, 1.038, 6.96], [7.304, 10.127, 7.781], [2.915, 2.351, 12.952], [5.309, 5.813, 10.391], [8.121, 3.532, 11.244], [4.506, 4.257, 7.914], [0.11, 7.644, 7.899], [5.345, 5.358, 8.828], [6.194, 7.481, 13.234], [3.329, 9.028, 8.227], [9.567, 7.525, 5.519], [6.842, 2.643, 7.296], [10.33, 4.818, 11.954], [3.777, 2.066, 18.689], [2.867, 8.762, 11.833], [8.904, 4.28, 12.453], [4.614, 4.532, 11.126], [4.638, 9.953, 14.168], [6.782, 6.169, 10.941], [1.436, 4.874, 12.067], [0.48, 8.58, 12.938], [2.339, 0.949, 13.625], [10.18, 3.439, 25.562], [3.224, 9.126, 20.189], [1.375, 5.321, 19.947], [10.178, 10.129, 24.037], [4.929, 9.011, 23.75], [8.424, 5.242, 19.978], [4.908, 6.342, 21.415], [4.928, 6.289, 23.551], [4.929, 3.759, 23.741], [6.676, 3.44, 25.56], [10.328, -0.086, 21.721], [8.428, 9.014, 23.744], [4.912, 1.163, 21.508], [6.678, 4.878, 24.031], [10.181, 6.245, 25.502], [10.176, 0.996, 25.514], [6.329, 3.22, 18.199], [1.427, 9.009, 23.745], [3.35, 2.437, 21.351], [3.121, 5.125, 21.839], [1.428, 7.537, 25.134], [3.13, 10.373, 21.908], [2.972, 3.975, 19.954], [8.429, 3.764, 23.748], [4.993, 10.31, 20.041], [10.162, 2.412, 21.788], [10.169, 5.183, 21.931], [6.76, 9.176, 20.136], [4.936, 1.038, 23.553], [8.428, 6.292, 23.548], [3.175, 8.685, 25.564], [6.718, -0.082, 21.925], [3.302, 7.64, 21.601], [6.223, 1.782, 15.792], [6.832, 3.994, 19.993], [1.428, 2.29, 25.139], [8.388, 6.588, 21.444], [4.928, 7.538, 25.137], [3.746, 6.689, 17.189], [0.454, 9.747, 15.577], [10.18, 4.876, 24.031], [3.179, 6.243, 25.506], [1.433, 6.286, 23.548], [10.177, 8.686, 25.561], [3.178, 10.123, 24.036], [10.07, 9.1, 20.168], [6.678, 6.246, 25.505], [6.679, 8.687, 25.563], [8.429, 1.044, 23.553], [1.465, 1.37, 21.418], [1.43, 3.757, 23.744], [10.117, 4.108, 18.212], [3.18, 3.437, 25.561], [3.179, 4.875, 24.031], [8.428, 7.542, 25.133], [4.93, 2.292, 25.135], [3.181, 0.995, 25.506], [8.393, 1.342, 21.405], [1.424, 1.037, 23.556], [6.668, 5.141, 21.872], [6.554, 7.669, 21.517], [6.679, 10.13, 24.038], [10.126, 3.914, 20.336], [8.317, 10.453, 16.699], [8.5, 2.732, 19.939], [8.429, 2.291, 25.14], [10.141, 7.675, 21.695], [0.326, 4.216, 15.532], [6.683, 0.997, 25.513], [6.452, 2.42, 21.26], [1.998, 0.309, 19.681], [1.43, 6.641, 21.451], [6.567, 8.931, 17.981], [5.7, 7.966, 15.97], [2.046, 8.155, 16.397], [4.87, 4.845, 19.974], [2.853, 0.798, 17.898], [6.369, 5.961, 17.908], [4.872, 7.724, 19.569], [6.463, 3.373, 16.395], [5.284, 7.287, 17.725], [8.362, -0.042, 19.976], [7.099, 9.56, 14.321], [7.324, 9.003, 16.121], [8.444, 7.955, 19.873], [1.297, 2.784, 19.972], [10.372, 9.759, 18.217], [0.89, 4.809, 17.225], [9.19, 3.213, 13.63], [5.28, 4.415, 15.676], [4.271, 6.272, 14.738], [10.213, 0.256, 16.72], [8.482, 7.782, 16.052], [8.191, 3.934, 15.932], [3.47, 0.838, 16.113], [1.424, 8.183, 19.996], [0.76, 6.522, 17.232], [1.184, 1.365, 17.38], [3.342, 9.537, 18.038]]}, "run_times": ["melt and quench of 2 cells with the learned potential PET-MAD, 64 runs (171 atoms): 2,325 to 6,696 s each on 4 vCPUs (AMD EPYC, Intel Xeon).", "r²SCAN relaxation, 127 runs (171 atoms): 141 to 1,203 s each on 16 vCPUs (AMD EPYC, Intel Xeon).", "HSE06 single point, 4 runs (171 atoms): 728 to 1,085 s each on 16 vCPUs (AMD EPYC, Intel Xeon)."]}